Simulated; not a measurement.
{"title": "Selective deposition: HfCl₄ [hafnium tetrachloride] on a layer of the inhibitor SiMe₃(NMe₂) [(dimethylamino)trimethylsilane] on amorphous SiO₂ with 4.1 OH per nm²", "layer": {"each_molecule_binds_by": "SiMe₃(NMe₂) + H* → SiC₃H₉* + C₂H₇N", "molecules_in_the_full_cell": 4, "molecules_per_nm2": 2.8, "note": "The layer is taken as given here, whether or not it would form and last at a process's temperature."}, "notation": "A star marks what is bound to the surface, and an inhibitor's group is written as its formula in square brackets.", "series": [{"series": "Selective deposition: HfCl₄ [hafnium tetrachloride] on a layer of SiMe₃(NMe₂) [(dimethylamino)trimethylsilane] on each surface", "what_changes": "the surface"}, {"series": "Selective deposition: each precursor on a layer of SiMe₃(NMe₂) [(dimethylamino)trimethylsilane] on amorphous SiO₂ with 4.1 OH per nm²", "what_changes": "the precursor"}, {"series": "Selective deposition: HfCl₄ [hafnium tetrachloride] on a layer of each inhibitor on amorphous SiO₂ with 4.1 OH per nm²", "what_changes": "the inhibitor"}], "method": {"slab": "The slab was cut from a glass that the learned potential PET-MAD-S 1.6 quenched from the melt, and that r²SCAN+rVV10 relaxed to zero stress. Its lower part is held, and the cut bonds there are capped with H or OH. That potential chose which silanols to condense, and annealed the top, and r²SCAN+rVV10 then chose among several forms. Learned potentials proposed the layer's packing. For this record DFT relaxed all but the 34 held atoms of the slab's 149 (Si₃₃C₁₂H₄₄O₆₀), in a periodic cell of 12.05 by 12.04 Å at 91° (1.45 nm²) that is 27.5 Å high. Those atoms and that height are the full layer's.", "dft": "Plane-wave PAW DFT, with a cutoff of 540 eV (around which the plane waves fade out), the Γ point alone, Gaussian smearing of 0.01 eV and a dipole correction. Each gas is one molecule in a box, at the same cutoff. Structures were converged on r²SCAN+rVV10's own forces, to 0.05 eV/Å, or at worst 0.1, unless a doubt says otherwise, by our optimiser, in which a learned potential only chooses the next point. Each energy is then a single point with a search for lower electronic states, magnetic ones included. The values in HSE06-D3(BJ), optB88-vdW, rev-vdW-DF2 and ωB97M-V are such single points on r²SCAN+rVV10's structures, and not those methods' own minima or saddles.", "search": "The structures were proposed by the potential PET-MAD (PET-MAD-S 1.6, learned from r²SCAN without spin), with D3(BJ) added. For binding, the whole precursor was dropped on the layer from up to 32 starts, and the lowest were briefly annealed with the layer. A reaction's own start counts as bound too, unless the potential's way in to it has a hump that would hinder it. A lower start behind such a hump is noted, or listed as a reaction if it binds by over 1.8 eV. Each search's energies count from the lowest, in DFT, of a few forms of the layer alone, among them any lower one that it had itself made. These reactions were searched, unless a note says otherwise: the sort that is fastest on the clean face and up to two others, at the roomiest places that the layer leaves, and the likeliest of a few sorts of attack on the inhibitor. For each, the precursor was lowered into the layer from up to 32 starts, held with its bonds half made, and annealed. The lowest structures were climbed to saddles, or scanned along those bonds. Where the top was low, the precursor was also drawn back out by stages, to look for a higher point on its way in. DFT then converged the best path's top and its products, but didn't follow the path between them. A saddle has a negative curvature in DFT along the reacting bonds, and may have soft unstable motions besides. Where none was reached, the top is a structure that springs held, without the springs' energy, which can lie above or below the true saddle. Where the way in has a top too, the values are for the one whose free energy at 500 K is estimated to be higher, and each rate takes whichever is higher by its own method and temperature. A second learned potential also annealed some of the best structures, and its structure is used where DFT found that clearly lower. A lower pose or path, or another reaction altogether, may exist.", "states": "All of these are r²SCAN+rVV10's, unless a key names another method. An atom's number is its place in the cell, and a bonded neighbour is any atom within about 1.3 times the sum of the covalent radii, which at a saddle can be a mere contact. Energies count from the surface before the step, with any arriving gas far away. A slab's gap and edges are those of the whole thin slab at its k-points, surface states and underside included, so they aren't the material's own. The dipole is the whole cell's, and is positive where its positive end is on top. The room above a site is the mean distance to the inhibitors' nearest heavy atom from points 1.5, 3 and 4.5 Å above it, each counted up to 6 Å. Positions are those of the precursor and the atoms that hold it, with the vacuum along +z.", "rates": "Rates are by transition-state theory, from each named method's energies on r²SCAN+rVV10's structures, with a value for each temperature. The spread is the range of the methods' logarithms. rev-vdW-DF2 and optB88-vdW are close kin, so their agreement shows little. Gases are ideal, with their translation, rigid rotation, symmetry number and spin. Calculated vibrations are r²SCAN+rVV10's harmonic ones, of the whole molecule and of the surface's light atoms that it engages. A small imaginary one counts as real, and any under 50 cm⁻¹ is raised to that. Vibrations from the clean face are r²SCAN+rVV10's harmonic ones for the same sort of state without the inhibitor, so they leave out any entropy that crowding takes. Estimated vibrations come from a rule of ours, which turns a gas's rigid motions into soft vibrations and is fitted to calculated ones, so their prefactors are only typical ones. On 919 calculated states, most of them outside that fit, it misses the free energy's thermal part by 12% on average (about 13-fold in a rate at 280 °C), and by far more with bulky ligands, so it's shifted to match a like calculated state where there is one. Every site is taken to cover 0.2 nm², to match the calculated one, to ignore its neighbours and to trap each molecule that strikes it while it's empty. Desorption follows from that by detailed balance. “At once” marks a constant over kT/h, about 10¹³ s⁻¹, where this theory fails and no spread is given. A reaction's rate is how fast an unreacted site is converted for good, if that were its only reaction. A product can fall back until its by-product leaves, or until a further step uses it up, which is assumed to take a second. Only the time that a site spends unreacted is counted, so a rate can exceed that step's. The rate includes the wait for a molecule, so it can't exceed the collisions, and methods that all reach that limit may still differ on the barrier. Tunnelling, other conformers and a weakly bound molecule's free gliding are left out, so the spread isn't the whole error. These are single steps on an ideal face, and not rates of growth."}, "known_errors": ["This method's transition states missed our check against measurements: r²SCAN+rVV10 put 18 of 19, mostly of small molecules on silicon and metals, lower against the gas than experiments do, and was off by 0.38 eV on average (76% of their mean size, or 3.7 decades in a rate at 250 °C), and rev-vdW-DF2 by 0.30 eV (59%). A second check judged r²SCAN+rVV10's mean errors by pass marks that we fixed beforehand. Its measurements are mostly of small molecules, and its desorptions mostly of weakly bound ones, near 200 K. The 55 free-energy barriers to desorption from metals were 22% off, mostly too high, which passes, but is no better than guessing one value for all (rev-vdW-DF2 was 30% off, mostly too low, and misses). Without Au and Ag r²SCAN+rVV10's error is 32%, which would miss. The 31 on bare oxides and graphite were 18% off, which passes (rev-vdW-DF2 was 29% off, and misses). The 20 prefactors of desorption were 1.5 decades off, mostly too high, which only just passes, but is no better than guessing one value for all. The 16 free-energy barriers to a first reaction on metals were 26% off, mostly too low, which misses (rev-vdW-DF2 was 26% off, mostly too low, and misses). The 14 free-energy barriers to a layer's decomposition on metals were 51% off, mostly too high, which misses, and is no better than guessing one value for all (rev-vdW-DF2 was 50% off, and misses). The worst was four times too high, in a perfect layer that left its fragments no free site, and 3 more layers gave no value. The 10 chances that a precursor reacts at a collision were 4.2 decades off, too high in 8, which misses, and is no better than guessing one value for all (rev-vdW-DF2 was 4.0 decades off, too high in 8, and misses). About half of those references are our estimates from the dose that saturates a face, whereas the calculation is for its best site. The 12 chances that H₂ or CH₄ reacts at a collision with a metal were 1.6 decades off, too high in 12, which passes (rev-vdW-DF2 was 1.0 decades off, too high in 10, and passes). The 43 full layers' densities were 27% off, which misses. On metals the outcome was right for 42 of 43 molecules that react on heating, and 18 of 27 that leave whole, which misses. Another 5 of its slowest cases hadn't ended. No rate was checked for a precursor of Mo, Ru or Hf, on a native oxide, or for any precursor on a layer.", "The layer is one packing in a small periodic cell, on an ideal slab, and a missing molecule repeats in every cell. A real layer has a range of gaps, and boundaries and dirt, and can spread aside to make room. A co-reactant can also change it, as by hydrolysing a silane's remaining ligands. So these numbers don't say whether a real film grows. No barrier in a layer has been checked against a measurement.", "Forty cases on layers were searched again, from another seed and with twice the effort. In r²SCAN+rVV10, 76 bound states moved by 0.06 eV on average (5% of the binding), and three were lower by 0.2 to 0.9 eV. 126 reactions' tops moved by 0.15 eV (13% of their mean distance from the gas's level): 12 were lower by 0.2 to 1.3 eV, and 14 higher by 0.2 to 1.0. So the fastest rate at 250 °C moved over a hundredfold on 17 of 75 faces. Both searches share their potentials and their rules for sites, and can miss the same path.", "Outside the rates, energies are electronic ones, extrapolated to no smearing, with no zero-point, thermal or entropy terms and no spin–orbit coupling. They hold for this slab and coverage, and the slab's size wasn't varied for this case.", "These are calculated steps on ideal slabs, and no forecast of whether or where a film grows, even where the methods agree. A rule that we built on such steps called 22 of 50 published cases of selective deposition rightly (44%), where always saying “no selectivity” gets 25.", "The SiO₂ slab isn't in its lowest form. The values here count from the slab as it was prepared, unless they say otherwise."], "doubts": ["This is one patch of 1.5 nm² of one glass, whose sites differ from each other and from other patches'. It has strained small rings, and hollows about 5 Å deep."], "on_the_full_layer": {"the_layer_alone": {"room_above_the_roomiest_site_Å": 3.2, "gap_eV": {"r²SCAN+rVV10": 5.7, "HSE06-D3(BJ)": 6.59}, "band_edges_from_the_vacuum_eV": {"r²SCAN+rVV10": {"highest_filled": -6.93, "lowest_empty": -1.22}, "HSE06-D3(BJ)": {"highest_filled": -7.57, "lowest_empty": -0.97}}, "dipole_e_Å": 0.06}, "binding": {"value": {"quantity": "adsorption energy of the whole precursor, which is negative where it binds", "eV": {"r²SCAN+rVV10": -0.53, "HSE06-D3(BJ)": -0.67, "optB88-vdW": -0.66, "rev-vdW-DF2": -0.39, "ωB97M-V": -0.62}, "agreement": "The slab's 5 methods with dispersion agree on the sign, and span 0.28 eV, or 53% of r²SCAN+rVV10's value."}, "held_by": "no bond or hydrogen bond, going by distances", "shortest_distances_Å": {"its Hf to an inhibitor's C": 2.93}, "height_of_its_Hf_above_the_undisturbed_layer's_highest_heavy_atom_Å": 0.3, "bader_charge_of_the_bound_molecule_e": -0.02}, "reactions": [{"sort": "exchange of its Cl with the face's O–H", "equation": "O–H* + HfCl₄ → O–HfCl₃* + HCl"}, {"sort": "an attack across the Si–O bond that anchors the inhibitor", "equation": "O–[C₃H₉Si]* + HfCl₄ → O–HfCl₃* + [C₃H₉Si]Cl"}], "rates": {"celsius": [150, 250, 350], "gas_pressure_Pa": 10, "log10_collisions_with_a_site_per_second": [4.2, 4.1, 4.1], "the_whole_molecule": {"vibrations": "estimated", "entropy_of_adsorption_J_per_mol_K_at_250_C_and_1_bar": -164, "desorption": {"log10_prefactor_per_second_at_250_C": 16.5, "arrhenius_activation_energy_eV_at_250_C": {"r²SCAN+rVV10": 0.41, "optB88-vdW": 0.54, "HSE06-D3(BJ)": 0.55, "ωB97M-V": 0.51}, "log10_rate_constant_per_second": {"r²SCAN+rVV10": [11.5, 12.5, 13.1], "rev-vdW-DF2": ["at once", "at once", "at once"], "optB88-vdW": [10.0, 11.3, 12.1], "HSE06-D3(BJ)": [9.8, 11.1, 12.0], "ωB97M-V": [10.4, 11.6, 12.4]}}, "log10_share_of_sites_taken_if_it_did_not_react": {"r²SCAN+rVV10": [-7.4, -8.4, -9.0], "rev-vdW-DF2": [-9.0, -9.7, -10.1], "optB88-vdW": [-5.8, -7.1, -8.0], "HSE06-D3(BJ)": [-5.7, -7.0, -7.9], "ωB97M-V": [-6.3, -7.5, -8.3], "spread": [3.3, 2.7, 2.2]}}, "reactions": [{"equation": "O–H* + HfCl₄ → O–HfCl₃* + HCl"}, {"equation": "O–[C₃H₉Si]* + HfCl₄ → O–HfCl₃* + [C₃H₉Si]Cl, where the inhibitor's group is in square brackets", "vibrations": "calculated and estimated", "over_its_transition_state_from_the_bound_molecule": {"log10_prefactor_per_second_at_250_C": 11.0, "log10_rate_constant_per_second": {"r²SCAN+rVV10": [-3.5, -0.8, 1.1], "rev-vdW-DF2": [-5.7, -2.5, -0.3], "optB88-vdW": [-5.9, -2.7, -0.5], "HSE06-D3(BJ)": [-5.6, -2.4, -0.3], "ωB97M-V": [-1.1, 1.3, 2.8], "spread": [4.8, 4.0, 3.3]}}, "log10_rate_per_site_per_second_if_it_were_the_only_reaction": {"r²SCAN+rVV10": [-10.9, -9.1, -7.9], "rev-vdW-DF2": [-14.7, -12.2, -10.5], "optB88-vdW": [-11.7, -9.8, -8.5], "HSE06-D3(BJ)": [-11.3, -9.4, -8.2], "ωB97M-V": [-7.3, -6.2, -5.5], "spread": [7.4, 6.0, 5.0]}}]}}, "on_the_layer_with_one_molecule_missing": {"the_layer_alone": {"room_above_the_roomiest_site_Å": 4.3, "gap_eV": {"r²SCAN+rVV10": 5.64, "HSE06-D3(BJ)": 6.53}, "band_edges_from_the_vacuum_eV": {"r²SCAN+rVV10": {"highest_filled": -7.07, "lowest_empty": -1.43}, "HSE06-D3(BJ)": {"highest_filled": -7.71, "lowest_empty": -1.18}}, "dipole_e_Å": -0.1}, "binding": {"value": {"quantity": "adsorption energy of the whole precursor, which is negative where it binds", "eV": {"r²SCAN+rVV10": -0.91, "HSE06-D3(BJ)": -0.96, "optB88-vdW": -0.95, "rev-vdW-DF2": -0.67, "ωB97M-V": -1.04}, "agreement": "The slab's 5 methods with dispersion agree on the sign, and span 0.37 eV, or 41% of r²SCAN+rVV10's value."}, "held_by": "bonding of its Hf to the face's O", "shortest_distances_Å": {"its Hf to the face's O": 2.35}, "height_of_its_Hf_above_the_undisturbed_layer's_highest_heavy_atom_Å": -0.4, "bader_charge_of_the_bound_molecule_e": -0.06}, "reactions": [{"sort": "exchange of its Cl with the face's O–H", "equation": "O–H* + HfCl₄ → O–HfCl₃* + HCl", "outcome": "DFT converged a saddle, which in the learned potential leads from the whole precursor to the products. On the way in between the inhibitors, the potential found no hump that lay above both its own top of the reaction and a level 1.1 eV under the gas.", "values": [{"quantity": "energy of the saddle, from the layer and the gas apart", "eV": {"r²SCAN+rVV10": -0.22, "HSE06-D3(BJ)": -0.25, "optB88-vdW": -0.33, "rev-vdW-DF2": -0.07, "ωB97M-V": -0.23}, "agreement": "The slab's 5 methods with dispersion agree on the sign, and span 0.26 eV, or 118% of r²SCAN+rVV10's value."}, {"quantity": "barrier, from the bound precursor to the saddle", "eV": {"r²SCAN+rVV10": 0.69, "HSE06-D3(BJ)": 0.71, "optB88-vdW": 0.62, "rev-vdW-DF2": 0.6, "ωB97M-V": 0.82}, "agreement": "The slab's 5 methods with dispersion span 0.22 eV, or 32% of r²SCAN+rVV10's value."}, {"quantity": "that top less the same reaction's on the clean face, each from its own reactants apart, in its own cell and at its own best site, which needn't be the same one", "eV": {"r²SCAN+rVV10": 0.51, "HSE06-D3(BJ)": 0.48, "optB88-vdW": 0.36, "rev-vdW-DF2": 0.4, "ωB97M-V": 0.49}, "agreement": "The slab's 5 methods with dispersion agree on the sign, and span 0.15 eV, or 29% of r²SCAN+rVV10's value."}, {"quantity": "reaction energy with all the products on the surface, from the layer and the gas apart", "eV": {"r²SCAN+rVV10": -0.52, "HSE06-D3(BJ)": -0.56, "optB88-vdW": -0.64, "rev-vdW-DF2": -0.36, "ωB97M-V": -0.61}, "agreement": "The slab's 5 methods with dispersion agree on the sign, and span 0.28 eV, or 54% of r²SCAN+rVV10's value."}, {"quantity": "reaction energy with its last product in the gas, from the layer and the gas apart", "eV": {"r²SCAN+rVV10": -0.03, "HSE06-D3(BJ)": -0.14, "optB88-vdW": -0.18, "rev-vdW-DF2": 0.03, "ωB97M-V": -0.16}, "agreement": "The slab's 5 methods with dispersion lie on both sides of zero, and span 0.21 eV."}], "states": [{"state": "the reaction's top", "energy_eV": -0.22, "lengths_Å": {"H98–Cl140": 1.45, "Hf138–O97": 2.12, "O97–H98": 1.37, "Hf138–Cl140": 2.76}, "height_of_its_Hf_above_the_undisturbed_layer's_highest_heavy_atom_Å": -0.6, "bonded_neighbours_Å": {"O97": "Si79 1.63, Hf138 2.12", "H98": "Cl140 1.45", "Hf138": "O97 2.12, O80 2.44, Cl141 2.32, Cl142 2.33, Cl139 2.34, Cl140 2.76", "Cl140": "H98 1.45, Hf138 2.76"}, "bader_charges_e": {"O97": -1.47, "H98": 0.49, "Hf138": 2.51, "Cl140": -0.54}, "gap_eV": {"r²SCAN+rVV10": 4.52, "HSE06-D3(BJ)": 5.54}, "dipole_e_Å": -0.65}, {"state": "the products on the surface", "energy_eV": -0.52, "lengths_Å": {"H98–Cl140": 1.32, "Hf138–O97": 1.99, "O97–H98": 2.61, "Hf138–Cl140": 2.96}, "height_of_its_Hf_above_the_undisturbed_layer's_highest_heavy_atom_Å": -0.6, "bonded_neighbours_Å": {"O97": "Si79 1.61, Hf138 1.99", "H98": "Cl140 1.32", "Hf138": "O97 1.99, O80 2.56, Cl142 2.33, Cl139 2.34, Cl141 2.34, Cl140 2.96", "Cl140": "H98 1.32, Hf138 2.96"}, "bader_charges_e": {"O97": -1.49, "H98": 0.41, "Hf138": 2.51, "Cl140": -0.41}, "gap_eV": {"r²SCAN+rVV10": 4.78, "HSE06-D3(BJ)": 5.79}, "dipole_e_Å": -0.61}, {"state": "the surface without what leaves", "energy_eV": -0.03, "lengths_Å": {"Hf138–O97": 1.97}, "height_of_its_Hf_above_the_undisturbed_layer's_highest_heavy_atom_Å": -0.8, "bonded_neighbours_Å": {"O97": "Si79 1.62, Hf138 1.97", "Hf138": "O97 1.97, O80 2.46, Cl141 2.31, Cl142 2.33, Cl139 2.34"}, "bader_charges_e": {"O97": -1.47, "Hf138": 2.5}, "gap_eV": {"r²SCAN+rVV10": 4.74, "HSE06-D3(BJ)": 5.75}, "dipole_e_Å": -0.49}], "positions_Å": {"the reaction's top": "Si79 11.24 6.56 14.89; O80 12.20 7.83 15.46; O97 11.53 5.58 16.16; H98 10.51 5.66 17.08; Hf138 12.67 6.68 17.56; Cl139 14.86 6.74 16.72; Cl140 10.03 6.31 18.28; Cl141 12.55 8.77 18.58; Cl142 13.19 5.13 19.22"}}, {"sort": "an attack across the Si–O bond that anchors the inhibitor", "equation": "O–[C₃H₉Si]* + HfCl₄ → O–HfCl₃* + [C₃H₉Si]Cl"}], "rates": {"celsius": [150, 250, 350], "gas_pressure_Pa": 10, "log10_collisions_with_a_site_per_second": [4.2, 4.1, 4.1], "the_whole_molecule": {"vibrations": "estimated", "entropy_of_adsorption_J_per_mol_K_at_250_C_and_1_bar": -182, "desorption": {"log10_prefactor_per_second_at_250_C": 17.4, "arrhenius_activation_energy_eV_at_250_C": {"r²SCAN+rVV10": 0.92, "rev-vdW-DF2": 0.68, "optB88-vdW": 0.97, "HSE06-D3(BJ)": 0.97, "ωB97M-V": 1.06}, "log10_rate_constant_per_second": {"r²SCAN+rVV10": [6.4, 8.5, 9.9], "rev-vdW-DF2": [9.2, 10.8, 11.9], "optB88-vdW": [5.9, 8.1, 9.6], "HSE06-D3(BJ)": [5.8, 8.0, 9.5], "ωB97M-V": [4.8, 7.2, 8.8], "spread": [4.4, 3.6, 3.1]}}, "log10_share_of_sites_taken_if_it_did_not_react": {"r²SCAN+rVV10": [-2.2, -4.4, -5.9], "rev-vdW-DF2": [-5.1, -6.7, -7.8], "optB88-vdW": [-1.7, -4.0, -5.5], "HSE06-D3(BJ)": [-1.7, -3.9, -5.5], "ωB97M-V": [-0.7, -3.1, -4.8], "spread": [4.4, 3.6, 3.0]}}, "reactions": [{"equation": "O–H* + HfCl₄ → O–HfCl₃* + HCl", "vibrations": "calculated and from the clean face and estimated", "over_its_transition_state_from_the_bound_molecule": {"log10_prefactor_per_second_at_250_C": 13.1, "arrhenius_activation_energy_eV_at_250_C": {"r²SCAN+rVV10": 0.68, "rev-vdW-DF2": 0.59, "optB88-vdW": 0.61, "HSE06-D3(BJ)": 0.7, "ωB97M-V": 0.81}, "log10_rate_constant_per_second": {"r²SCAN+rVV10": [5.1, 6.6, 7.6], "rev-vdW-DF2": [6.1, 7.5, 8.4], "optB88-vdW": [5.8, 7.2, 8.2], "HSE06-D3(BJ)": [4.8, 6.4, 7.5], "ωB97M-V": [3.5, 5.3, 6.6], "spread": [2.6, 2.2, 1.8]}}, "log10_reverse_rate_constant_per_second": {"r²SCAN+rVV10": [10.3, 10.8, 11.2], "rev-vdW-DF2": [10.4, 10.9, 11.3], "optB88-vdW": [10.2, 10.7, 11.1], "HSE06-D3(BJ)": [10.2, 10.7, 11.1], "ωB97M-V": [9.3, 10.0, 10.5], "spread": [1.1, 0.9, 0.8]}, "desorption_of_its_by_product": {"log10_prefactor_per_second_at_250_C": 15.6, "arrhenius_activation_energy_eV_at_250_C": {"r²SCAN+rVV10": 0.41, "rev-vdW-DF2": 0.31, "optB88-vdW": 0.38, "HSE06-D3(BJ)": 0.34, "ωB97M-V": 0.37}, "log10_rate_constant_per_second": {"r²SCAN+rVV10": [10.7, 11.6, 12.3], "rev-vdW-DF2": [11.9, 12.6, 13.1], "optB88-vdW": [11.1, 11.9, 12.5], "HSE06-D3(BJ)": [11.6, 12.4, 12.9], "ωB97M-V": [11.2, 12.1, 12.6], "spread": [1.2, 1.0, 0.8]}}, "log10_chance_that_a_colliding_molecule_reacts_before_it_leaves": {"r²SCAN+rVV10": [-1.5, -2.0, -2.3], "rev-vdW-DF2": [-3.1, -3.4, -3.5], "optB88-vdW": [-0.4, -1.0, -1.5], "HSE06-D3(BJ)": [-1.0, -1.7, -2.1], "ωB97M-V": [-1.3, -1.9, -2.3], "spread": [2.7, 2.4, 2.0]}, "log10_rate_per_site_per_second_if_it_were_the_only_reaction": {"r²SCAN+rVV10": [2.7, 2.1, 1.7], "rev-vdW-DF2": [1.0, 0.7, 0.6], "optB88-vdW": [3.8, 3.1, 2.6], "HSE06-D3(BJ)": [3.1, 2.5, 2.0], "ωB97M-V": [2.8, 2.2, 1.8], "spread": [2.8, 2.4, 2.0]}}, {"equation": "O–[C₃H₉Si]* + HfCl₄ → O–HfCl₃* + [C₃H₉Si]Cl, where the inhibitor's group is in square brackets", "vibrations": "estimated", "over_its_transition_state_from_the_bound_molecule": {"log10_prefactor_per_second_at_250_C": 13.1, "log10_rate_constant_per_second": {"r²SCAN+rVV10": [-5.9, -2.3, 0.2], "rev-vdW-DF2": [-6.1, -2.4, 0.1], "optB88-vdW": [-6.2, -2.5, 0.0], "HSE06-D3(BJ)": [-7.2, -3.4, -0.7], "ωB97M-V": [-4.3, -1.0, 1.3], "spread": [2.9, 2.4, 2.0]}}, "log10_rate_per_site_per_second_if_it_were_the_only_reaction": {"r²SCAN+rVV10": [-8.1, -6.7, -5.7], "rev-vdW-DF2": [-11.2, -9.1, -7.7], "optB88-vdW": [-7.9, -6.5, -5.5], "HSE06-D3(BJ)": [-8.9, -7.3, -6.2], "ωB97M-V": [-5.0, -4.1, -3.5], "spread": [6.2, 5.0, 4.2]}}]}}, "run_times": ["annealing of the layer with the learned potential PET-MAD and D3(BJ), 2 runs (137 to 149 atoms): 374 to 556 s each on 16 vCPUs (AMD EPYC).", "search for the precursor's poses on the layer with the learned potential PET-MAD and D3(BJ), 2 runs (142 to 154 atoms): 521 to 886 s each on 16 vCPUs (AMD EPYC, Intel Xeon).", "search for the precursor's reaction in the layer with the learned potential PET-MAD and D3(BJ), 4 runs (142 to 154 atoms): 2,233 to 3,779 s each on 16 vCPUs (AMD EPYC).", "r²SCAN+rVV10 relaxation of a molecule in the DFT code, with the learned potential PET-MAD choosing the steps, 4 runs (2 to 14 atoms): 15 to 38 s each on 8 vCPUs (AMD EPYC).", "r²SCAN+rVV10 single point of a molecule in the DFT code, with a search for lower electronic states, 4 runs (2 to 14 atoms): 16 to 56 s each on 8 vCPUs (AMD EPYC).", "r²SCAN+rVV10 relaxation, with the learned potential PET-MAD choosing the steps, 22 runs (128 to 154 atoms): 21 to 192 s each on 16 vCPUs (AMD EPYC, Intel Xeon).", "anneals by molecular dynamics, and relaxations with a learned potential, and not DFT, 6 runs (142 to 154 atoms): 37 to 170 s each on one shared H100.", "r²SCAN+rVV10 single point, with a search for lower electronic states, 19 runs (128 to 154 atoms): 79 to 262 s each on 16 vCPUs (AMD EPYC, Intel Xeon).", "r²SCAN+rVV10 search for a saddle in the DFT code, with the learned potential PET-MAD choosing the steps, 6 runs (142 to 154 atoms): 83 to 162 s each on 16 vCPUs (AMD EPYC, Intel Xeon).", "rev-vdW-DF2 single point, with a search for lower electronic states, 5 runs (137 to 154 atoms): 41 to 246 s each on 16 vCPUs (AMD EPYC, Intel Xeon).", "optB88-vdW single point, with a search for lower electronic states, 5 runs (137 to 154 atoms): 66 to 129 s each on 16 vCPUs (Intel Xeon).", "HSE06-D3(BJ) single point, with a search for lower electronic states, 2 runs (137 to 149 atoms): 13 to 16 s each on one H200.", "ωB97M-V single point, with a search for lower electronic states (149 atoms): 30 s on one H100.", "rev-vdW-DF2 single point of a molecule in the DFT code, with a search for lower electronic states, 4 runs (2 to 14 atoms): 15 to 34 s each on 8 vCPUs (AMD EPYC).", "optB88-vdW single point of a molecule in the DFT code, with a search for lower electronic states, 4 runs (2 to 14 atoms): 11 to 37 s each on 8 vCPUs (AMD EPYC).", "HSE06-D3(BJ) single point of a molecule in the DFT code, with a search for lower electronic states, 4 runs (2 to 14 atoms): 14 to 50 s each on 8 vCPUs (AMD EPYC).", "ωB97M-V single point of a molecule in the DFT code, with a search for lower electronic states, 4 runs (2 to 14 atoms): 35 to 115 s each on 8 vCPUs (AMD EPYC).", "rev-vdW-DF2 single points on 7 structures in the DFT code, with a search for lower electronic states, 2 runs (142 to 154 atoms): 399 to 410 s each on 16 vCPUs (AMD EPYC).", "optB88-vdW single points on 7 structures in the DFT code, with a search for lower electronic states, 2 runs (142 to 154 atoms): 427 to 443 s each on 16 vCPUs (AMD EPYC).", "HSE06-D3(BJ) single points on 7 structures in the DFT code, with a search for lower electronic states (154 atoms): 89 s on one H100.", "ωB97M-V single points on 7 structures in the DFT code, with a search for lower electronic states (154 atoms): 235 s on one H200.", "r²SCAN+rVV10 force constants by finite differences in the DFT code, 8 runs (137 to 154 atoms): 298 to 2,283 s each on 16 vCPUs (AMD EPYC, Intel Xeon).", "r²SCAN+rVV10 force constants by finite differences in the DFT code (5 atoms): 127 s on 8 vCPUs (AMD EPYC).", "ωB97M-V single point, with a search for lower electronic states (137 atoms): 24 s on one H200.", "HSE06-D3(BJ) single points on 7 structures in the DFT code, with a search for lower electronic states (142 atoms): 98 s on one H200.", "ωB97M-V single points on 7 structures in the DFT code, with a search for lower electronic states (142 atoms): 215 s on one H100.", "HSE06-D3(BJ) single point, with a search for lower electronic states, 3 runs (140 to 154 atoms): 260 to 407 s each on 16 vCPUs (AMD EPYC, Intel Xeon).", "ωB97M-V single point, with a search for lower electronic states, 3 runs (140 to 154 atoms): 669 to 1,227 s each on 16 vCPUs (AMD EPYC, Intel Xeon)."]}